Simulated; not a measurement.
{"material": "amorphous Ge₂₈In₁₈Se₅₄", "nominal_atomic_percent": {"Ge": 28.0, "In": 18.0, "Se": 54.0}, "how_its_cells_were_made": "A learned potential (a NEP) cooled 6 melts of about 100 atoms (starting temperature 1200 K) at 0.7 to 2.1 K/ps, under 0.3 GPa, and another, PET-MAD, annealed them. VASP, in r²SCAN+rVV10 without spin, then relaxed each glass's atoms and volume at 0 K. The melts were cooled under a load, which was chosen to bring six trial glasses near their measured densities. So fast a quench leaves more disorder than a real glass has, and the composition may really crystallise or unmix.", "remarks": ["Some of these results are doubtful; see the notes after them."], "cell": "Number 2 of 5. One cell's values scatter about the glass's.", "atoms_in_the_cell": {"Ge": 28, "In": 18, "Se": 54}, "structure": {"method": "A learned potential's quench, last relaxed in r²SCAN+rVV10 by our DFT code.", "cubic_cell_side_angstrom": 13.983, "positions_angstrom": {"Ge": [[13.83, 12.17, 5.87], [5.26, 6.47, 12.33], [4.33, 8.9, 9.59], [0.63, 5.78, 4.04], [5.72, 8.04, 3.93], [13.74, 2.55, 1.24], [13.05, 11.09, 10.32], [12.0, 8.5, 1.44], [8.1, 0.22, 1.46], [13.23, 5.89, 7.57], [5.68, 8.31, 6.49], [0.9, 13.83, 4.18], [3.04, 1.08, 4.97], [9.61, 3.04, 13.1], [2.46, 1.17, 7.4], [10.97, 3.99, 9.52], [8.58, 10.94, 0.31], [9.37, 0.69, 6.53], [9.77, 3.0, 7.35], [0.19, 3.61, 7.15], [6.87, 9.4, 9.49], [13.58, 8.79, 11.68], [7.0, 9.05, 1.3], [10.84, 10.09, 13.76], [7.88, 6.74, 4.12], [7.23, 3.57, 12.34], [0.38, 13.88, 7.71], [4.23, 11.32, 13.45]], "In": [[6.49, 3.01, 5.08], [2.15, 0.1, 0.3], [5.74, 0.37, 12.65], [3.68, 3.52, 13.91], [2.82, 12.93, 10.73], [3.89, 11.89, 6.99], [2.38, 5.56, 10.66], [9.14, 0.16, 10.56], [1.25, 8.97, 7.5], [9.69, 9.88, 3.88], [10.18, 11.5, 7.57], [12.57, 12.44, 1.88], [9.02, 6.22, 6.46], [0.05, 2.4, 11.17], [9.51, 6.51, 12.12], [1.01, 6.49, 0.88], [9.49, 3.04, 3.4], [3.93, 10.97, 3.15]], "Se": [[11.03, 13.17, 5.75], [13.71, 0.81, 13.47], [12.96, 5.73, 2.4], [2.27, 2.32, 1.82], [2.31, 3.43, 8.25], [7.49, 3.87, 7.32], [9.5, 9.34, 6.4], [1.37, 12.4, 2.3], [4.71, 13.39, 4.89], [4.59, 9.31, 0.54], [6.96, 1.73, 10.69], [2.57, 6.57, 3.0], [11.0, 8.71, 11.69], [4.76, 13.09, 0.96], [7.19, 7.87, 12.1], [6.99, 7.2, 8.23], [3.25, 1.34, 12.04], [5.32, 11.88, 11.39], [13.69, 7.33, 5.72], [8.8, 4.88, 10.25], [2.6, 10.54, 9.28], [8.04, 0.94, 4.47], [4.85, 4.65, 10.85], [0.19, 13.39, 10.08], [12.13, 12.05, 13.33], [6.17, 2.38, 0.4], [10.83, 4.02, 5.39], [1.96, 10.72, 5.62], [10.67, 11.87, 10.11], [8.26, 13.16, 13.09], [7.39, 4.59, 3.04], [3.39, 7.95, 11.64], [0.23, 8.92, 0.19], [6.15, 10.59, 7.19], [9.63, 7.5, 2.7], [3.6, 7.51, 7.66], [10.18, 1.74, 1.21], [4.8, 5.85, 0.54], [0.38, 6.84, 9.47], [6.91, 10.21, 3.6], [8.09, 13.37, 8.1], [12.39, 10.16, 3.29], [12.8, 1.72, 7.58], [10.96, 1.83, 11.42], [4.15, 0.03, 8.63], [12.88, 10.11, 8.1], [12.9, 0.86, 3.15], [9.56, 12.16, 2.25], [1.3, 4.7, 12.94], [4.04, 3.22, 4.59], [1.93, 11.62, 12.87], [10.73, 5.02, 13.82], [0.54, 3.53, 4.82], [11.02, 6.38, 8.27]]}}, "density": {"method": "The volume that VASP's r²SCAN+rVV10 gave after the learned potential's quench.", "known_error": "It was about 4% under the measured density in 32 chalcogenide glasses and films.", "g_per_cm3": 5.08}, "thermal_conductivity": {"method": "Calculated by the harmonic theory of Allen and Feldman, in r²SCAN+rVV10 without spin, by our plane-wave PAW DFT code. That relaxed the cell's atoms again at its volume, to 0.003 eV/Å, and found its force constants by perturbation theory, at 300 eV and Γ. They were interpolated to 4×4×4 wavevectors, with the long-ranged forces of the Born charges. A mode's diffusivity sums its couplings to the others by the heat flux, and we gave that sum's delta function a Gaussian's standard deviation of 0.41 meV, which is four spacings of the lower half of the modes. The modes have Bose–Einstein statistics, and the structure is frozen at every temperature. Anharmonicity, the long free paths of sound waves, any electrons' heat and a film's interfaces are left out.", "known_error": "It usually reads low, and it failed its check on changes. For about 35 chalcogenide glasses and films at room temperature, it gave a median of about 0.75 of the measured value, and 0.6 to 1.15 for eight in ten. Most bulk selenides read about 0.7, as did Ge₂Sb₂Te₅, the best-measured film, while one laboratory's films and two Te-rich glasses mostly read high. It followed the changes among bulk Ge–Ga–Se glasses, but among like tellurides it did worse than assuming none. Other temperatures are unchecked, and many such glasses soften or crystallise below 600 K.", "at_300_k_w_per_m_k": 0.19, "along_x_y_and_z_at_300_k_w_per_m_k": [0.178, 0.196, 0.196], "by_temperature_w_per_m_k": {"100 K": 0.168, "150 K": 0.181, "200 K": 0.186, "250 K": 0.189, "300 K": 0.19, "400 K": 0.192, "500 K": 0.192, "600 K": 0.193}}, "dielectric_response": {"method": "Perturbation theory in r²SCAN+rVV10 by our DFT code, on one shifted k-point, with the ions' part from the harmonic modes at Γ. One soft mode can dominate that part in a cell.", "known_error": "These weren't checked against measurements, and defect levels in a quenched cell's gap can inflate them. In 99 chalcogenide cells the electronic constant was a median 6% above that of a method in VASP, and the static one 9%. In this cell, the program warned that the k-points may be too few for this response.", "electronic_dielectric_constant": 11.2, "static_dielectric_constant": 21.6, "mean_born_charges_e": {"Ge": 1.92, "In": 3.14, "Se": -2.04}}, "notes_on_the_results": {"remarks": ["1 of the 6 melts showed Bragg peaks at first, and ended amorphous only when cooled again, faster.", "1 of the 6 melts ended with crystallites or stacked layers, and is left out."]}, "run_times": ["r²SCAN+rVV10 relaxation, perturbation theory with a field and Allen–Feldman sums in our DFT code (100 atoms): 1,008 s on 16 vCPUs (AMD EPYC)."]}